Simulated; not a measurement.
{"material": "Ni(001) on SnO₂(100) (rutile structure)", "family": "metal films on oxides and halides", "design": {"metal": "Ni(001)", "substrate": "SnO2(100)"}, "interface": "Ni(001) on SnO₂(100) (rutile structure)", "metal_structure": "fcc", "model": "A clean film on a clean face, at 0 K. It is strained to a common cell with at least six of its atoms to a layer, and never to a smaller one or a multiple of that, even where the two lattices match, so it usually meets the face at many different sites. The work of adhesion is the work to part them, or twice the metal's surface energy if that is less. The contact angle follows from it by the Young–Dupré equation.", "method": "r²SCAN+rVV10 with PAW at 450 eV, in the DFT code. The learned potential PET-MAD searched for the face's reconstruction and the film's placing, and DFT relaxed the lowest that it found, with the ceramic's lower half held and the film's outer layers rigid. There is no dipole correction. Each material's crystal and surface energy, and an insulator's band edges, were calculated once beforehand, and aren't among this design's timed runs.", "check_against_measurements": {"summary": "The work of adhesion was compared with published wetting, mostly read at second hand (Harding 1970, Ogino 1973, Li 1992, Gladkikh 2015, and others). Nearly all is of liquid drops, whose works were divided by 0.78, the median ratio of the liquids' measured tensions to the calculated surface energies. On 46 pairs, changes were 0.73 J/m² off, against 0.84 for predicting none, but changes of substrate alone were no better than predicting none, and Fe, Co and Ni on silica came out about 1 J/m² too low. So the least change is supported only for a change of metal. A single contact angle, fitted to all pairs, does better, at 0.60. Pairs that reacted in the laboratory were left out, though some are allowed here, such as Ti on MgO. The angle was not scored, and the height and the barrier are unchecked. Three pairs that were found later, on Y₂O₃ and BaTiO₃, were missed by 0.4 to 0.6 J/m², and leave those figures nearly as they are. Only 16 of the listed crystals were compared, so the rest are unchecked, as are films of Sb, Bi and compounds.", "properties": {"work of adhesion": {"bar": "missed, with an error in a change of 0.73 J/m² where at most 0.45 was allowed, and 73% of signs right where 80% were needed", "least_change_taken_as_resolved": "0.8 J/m²"}}, "failed": {"a work of adhesion's change between two substrates": "an error in a change of 0.68 J/m², against a bar of 0.45 and 0.60 for predicting no change"}}, "warnings": ["A barrier below about 1 eV may be no barrier at all, since r²SCAN's Fermi level stops near its own conduction edge, which lies up to 0.8 eV below HSE06's.", "The pair was screened for reactions by a potential with no spin, which can miss this metal's."], "caution": "Some of these results are doubtful; see the notes after them.", "work_of_adhesion_J_per_m2": 2.13, "work_to_part_J_per_m2": 2.13, "work_to_part_before_sides_relax_J_per_m2": 4.13, "work_to_part_by_PET_MAD_J_per_m2": 1.76, "given_back_as_sides_relax_J_per_m2": {"film": 0.16, "ceramic": 1.84}, "contact_angle_degrees": 106, "metal_surface_energy_J_per_m2": 2.91, "ceramic_surface_energy_mean_of_both_faces_J_per_m2": 1.69, "first_layer_above_highest_ceramic_atom_angstrom": 1.34, "first_layer_to_nearest_ceramic_atom": {"Ni–O": {"least_angstrom": 1.91, "mean_angstrom": 2.11, "film_atoms": 8, "film_atoms_near_the_least": 7, "near_means_within_angstrom": 0.35}, "Ni–Sn": {"least_angstrom": 2.46, "mean_angstrom": 2.92, "film_atoms": 8, "film_atoms_near_the_least": 4, "near_means_within_angstrom": 0.35}}, "in_the_top_angstrom_of_a_cell_of_the_bare_face": "1 O", "area_angstrom2": 45.5, "film_principal_strains": [-0.0216, -0.0319], "angle_as_laid_between_film_shortest_in_plane_bond_and_face_shortest_repeat_degrees": 0.0, "k_mesh": [5, 3, 1], "electron_barrier_with_HSE06_edges_eV": -0.29, "ceramic_HSE06_gap_on_its_mesh_eV": 2.92, "barrier_range_over_the_middle_atoms_eV": 0.16, "barrier_definition": "The bulk's HSE06 conduction edge, lined up on the electrostatic potential at the slab's middle atoms, less the slab's r²SCAN+rVV10 Fermi level. The range is the span of those atoms' line-ups. That span is between single sites of a thin, relaxed slab, and isn't the mean's error. In 173 test designs the innermost atoms alone moved the mean by at most about 0.25 eV.", "bulk_HSE06_and_r2SCAN_edges_seconds_on_16_CPUs": 33, "structure_relaxed_by_PET_MAD": {"cell_angstrom": [[-4.746, 0.0, 0.0], [0.0, -9.592, 0.0], [0.0, 0.0, 26.878]], "elements": ["O", "O", "O", "Sn", "Sn", "Sn", "O", "O", "O", "O", "O", "O", "Sn", "Sn", "Sn", "O", "O", "O", "O", "O", "O", "Sn", "Sn", "Sn", "O", "O", "O", "O", "O", "O", "Sn", "Sn", "Sn", "O", "O", "O", "Ni", "Ni", "Ni", "Ni", "Ni", "Ni", "Ni", "Ni", "Ni", "Ni", "Ni", "Ni", "Ni", "Ni", "Ni", "Ni", "Ni", "Ni", "Ni", "Ni", "Ni", "Ni", "Ni", "Ni", "Ni", "Ni", "Ni", "Ni", "Ni", "Ni", "Ni", "Ni"], "positions_angstrom": [[-4.074, -4.796, 5.5], [-4.074, -1.598, 5.5], [-4.074, -7.993, 5.5], [-4.683, -6.394, 6.531], [-4.683, -3.197, 6.531], [-4.683, -9.592, 6.531], [-1.045, -4.796, 7.392], [-1.045, -1.598, 7.392], [-1.045, -7.993, 7.392], [-3.343, -6.395, 8.046], [-3.343, -3.197, 8.046], [-3.343, -9.592, 8.046], [-2.374, -4.796, 8.936], [-2.374, -1.599, 8.936], [-2.374, -7.994, 8.936], [-1.451, -6.395, 9.857], [-1.451, -3.197, 9.857], [-1.451, 0.0, 9.857], [-3.813, -4.795, 10.427], [-3.814, -1.584, 10.424], [-3.814, -8.006, 10.424], [-0.004, -6.402, 11.301], [-0.005, -3.19, 11.301], [-0.005, 0.001, 11.328], [-0.865, -4.796, 12.323], [-0.899, -1.611, 12.282], [-0.9, -7.981, 12.279], [-3.231, -6.432, 12.714], [-3.231, -3.157, 12.712], [-3.266, -9.59, 12.833], [-2.463, -4.792, 13.622], [-2.352, -1.58, 13.731], [-2.349, -8.008, 13.732], [-0.478, -6.411, 14.882], [-0.478, -3.199, 14.884], [-0.977, 0.002, 14.545], [-2.058, -9.604, 16.077], [-1.823, -7.112, 15.991], [-2.449, -4.809, 16.044], [-1.829, -12.097, 15.983], [-4.412, -9.596, 15.924], [-4.143, -7.2, 16.068], [-4.813, -4.804, 15.724], [-4.148, -11.995, 16.068], [-3.129, -10.799, 17.816], [-3.128, -8.4, 17.816], [-3.162, -6.007, 17.907], [-3.164, -3.601, 17.905], [-0.751, -10.805, 17.846], [-0.75, -8.397, 17.846], [-0.785, -5.985, 17.857], [-0.788, -3.623, 17.855], [-1.955, -9.601, 19.645], [-1.955, -7.203, 19.645], [-1.955, -4.804, 19.645], [-1.955, -11.999, 19.645], [-4.328, -9.601, 19.645], [-4.328, -7.203, 19.645], [-4.328, -4.804, 19.645], [-4.328, -11.999, 19.645], [-3.142, -10.8, 21.378], [-3.142, -8.402, 21.378], [-3.142, -6.004, 21.378], [-3.142, -3.606, 21.378], [-0.769, -10.8, 21.378], [-0.769, -8.402, 21.378], [-0.769, -6.004, 21.378], [-0.769, -3.606, 21.378]]}, "structure_relaxed_by_DFT": {"cell_angstrom": [[-4.746, 0.0, 0.0], [0.0, -9.592, 0.0], [0.0, 0.0, 26.878]], "elements": ["O", "O", "O", "Sn", "Sn", "Sn", "O", "O", "O", "O", "O", "O", "Sn", "Sn", "Sn", "O", "O", "O", "O", "O", "O", "Sn", "Sn", "Sn", "O", "O", "O", "O", "O", "O", "Sn", "Sn", "Sn", "O", "O", "O", "Ni", "Ni", "Ni", "Ni", "Ni", "Ni", "Ni", "Ni", "Ni", "Ni", "Ni", "Ni", "Ni", "Ni", "Ni", "Ni", "Ni", "Ni", "Ni", "Ni", "Ni", "Ni", "Ni", "Ni", "Ni", "Ni", "Ni", "Ni", "Ni", "Ni", "Ni", "Ni"], "positions_angstrom": [[-4.074, -4.796, 5.5], [-4.074, -1.598, 5.5], [-4.074, -7.993, 5.5], [-4.683, -6.394, 6.531], [-4.683, -3.197, 6.531], [-4.683, -9.592, 6.531], [-1.045, -4.796, 7.392], [-1.045, -1.598, 7.392], [-1.045, -7.993, 7.392], [-3.343, -6.395, 8.046], [-3.343, -3.197, 8.046], [-3.343, -9.592, 8.046], [-2.374, -4.796, 8.936], [-2.374, -1.599, 8.936], [-2.374, -7.994, 8.936], [-1.451, -6.395, 9.857], [-1.451, -3.197, 9.857], [-1.451, 0.0, 9.857], [-3.819, -4.796, 10.415], [-3.825, -1.594, 10.384], [-3.825, -7.998, 10.384], [-0.01, -6.403, 11.311], [-0.009, -3.19, 11.311], [0.017, -0.0, 11.313], [-0.898, -4.796, 12.301], [-0.921, -1.593, 12.218], [-0.921, -8.0, 12.219], [-3.234, -6.461, 12.703], [-3.234, -3.131, 12.704], [-3.276, -9.593, 12.813], [-2.498, -4.796, 13.639], [-2.312, -1.583, 13.722], [-2.314, -8.01, 13.721], [-0.935, -6.555, 14.675], [-0.937, -3.036, 14.677], [-1.108, -0.0, 14.506], [-2.311, -9.594, 16.069], [-2.202, -7.088, 16.1], [-3.116, -4.798, 16.021], [-2.21, -12.099, 16.1], [-4.619, -9.588, 16.009], [-4.49, -7.101, 16.058], [-5.466, -4.795, 15.709], [-4.497, -12.075, 16.061], [-3.418, -10.794, 17.851], [-3.416, -8.385, 17.851], [-3.43, -6.003, 17.956], [-3.431, -3.585, 17.954], [-1.034, -10.798, 17.848], [-1.032, -8.382, 17.848], [-1.048, -5.964, 17.883], [-1.048, -3.624, 17.882], [-2.233, -9.589, 19.681], [-2.233, -7.191, 19.681], [-2.233, -4.793, 19.681], [-2.233, -11.988, 19.681], [-4.606, -9.589, 19.681], [-4.606, -7.191, 19.681], [-4.606, -4.793, 19.681], [-4.606, -11.988, 19.681], [-3.42, -10.788, 21.414], [-3.42, -8.39, 21.414], [-3.42, -5.992, 21.414], [-3.42, -3.594, 21.414], [-1.047, -10.788, 21.414], [-1.047, -8.39, 21.414], [-1.047, -5.992, 21.414], [-1.047, -3.594, 21.414]]}, "notes_on_the_results": {"known_limit": "The work to part is the strained film's, while the metal's surface energy is the unstrained one. The contact angle, the cap on the work of adhesion and any interface energy therefore mix the two, and may be biased where the strain changes the film's area by over 5%, as it does in this cell. The size of that bias wasn't calculated. The size of a negative barrier is unsure. Such a value says only that this method finds no barrier, with r²SCAN+rVV10's Fermi level above even HSE06's bulk conduction edge. Electrons can then enter the ceramic and bend its bands over 1 to 3 nm, so the value depends on the depth at which it's read, which here is the middle of a thin slab. On TiO₂ and titanates, and less so on NaTaO₃ and WO₃, a negative value may come more from the line-up than from bending, as it depends on which atoms place the edge. Which atoms place the edge correctly wasn't established."}, "run_times": ["search of a film's placings with PET-MAD (68 atoms): 109 s on 16 vCPUs (AMD EPYC).", "r²SCAN+rVV10 relaxation of a slab, 5 runs (32 to 68 atoms): 28 to 2,381 s each on 16 vCPUs (AMD EPYC, Intel Xeon).", "r²SCAN+rVV10 levels of a slab (68 atoms): 146 s on 16 vCPUs (AMD EPYC)."]}